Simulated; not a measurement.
{"formula": "Cs3AcNp2O9", "space_group": "P-3m1", "property": "magnetic ground state among collinear orders", "method": {"name": "r²SCAN+U (U = 1 eV on Np)", "program": "dft", "known_error": "Our tests don't give its error for the magnetic order of a compound of Np or Pu, and it can choose the wrong order, or give one to a crystal that really has none."}, "notes": ["The moments are spins alone, and a site's is that within a sphere whose radius is about 0.4 of its atom's shortest bond.", "A label such as O2 counts that element's sites, in the structure's order.", "The values with spin–orbit coupling rest on a further run, with no atom moved and the spins started along c. All the others leave it out. A small change in an actinide's spin doesn't show that the coupling matters little.", "The moments on neptunium are the spins alone, without the orbital moment, which opposes the spin and is usually as large or larger. The real moments on neptunium, and their order, may be quite different, or they may vanish.", "With spin–orbit coupling a gap in r²SCAN+U is usually too narrow, so it needn't be nearer the real one than the gap without."], "caution": "Some of these results are doubtful; see the notes after them.", "values": {"magnetic_order": "antiferromagnetic", "kind_of_order_is_decided_in_this_method": true, "net_moment_μB_per_formula_unit": 0.0, "site_moments_μB": {"Np": [1.1, -1.1], "O2": [0.06, -0.06]}, "with_spin_orbit": {"sizes_of_spin_moments_μB": {"Np": 1.02}}, "without_it_on_the_same_k_points": {"sizes_of_spin_moments_μB": {"Np": 1.1}}, "list_of_orders": [{"order": "the ground state's order (spins opposed in all of the Np–Np pairs at 4.37 Å and all at 6.49 Å)", "energy_meV_per_magnetic_atom": -21}, {"order": "spins opposed in all of the Np–Np pairs at 4.37 Å and none at 6.49 Å", "energy_meV_per_magnetic_atom": -20}, {"order": "spins opposed in 2/3 of the Np–Np pairs at 4.37 Å and 1/3 at 6.49 Å", "energy_meV_per_magnetic_atom": -14.5}, {"order": "spins opposed in 2/3 of the Np–Np pairs at 4.37 Å and 2/3 at 6.49 Å", "energy_meV_per_magnetic_atom": -13.4}, {"order": "parallel spins", "energy_meV_per_magnetic_atom": 0}]}, "structure": {"cell": {"a": 6.328, "c": 7.768}, "sites": [["Cs", "1a", 0, 0, 0], ["Cs", "2d", "1/3", "2/3", 0.336], ["Ac", "1b", 0, 0, 0.5], ["Np", "2d", "1/3", "2/3", 0.8452], ["O", "3e", 0.5, 0, 0], ["O", "6i", 0.1843, 0.8157, 0.6931]], "relaxed_in": "r²SCAN+U (U = 1 eV on Np)", "starting_structure": "a calculated one from the Alexandria database"}, "ground_state": {"method": "r²SCAN+U", "program": "dft", "energy_above_hull_meV_per_atom": 45}, "notes_on_the_results": {"notes": ["By their coarse meshes of k-points, the list's energies can be several meV off.", "Spins are opposed in all of the Np–Np pairs at 4.37 Å and in none at 6.33 Å. The spins form alternating (001) layers, 2.4 to 5.4 Å apart. The pairs that O bridges at over 140° are Np–O–Np at 4.37 Å (180°), all opposed.", "This is the lowest state found from nine collinear starts. The list's distances and energies, per Np, are from rougher runs with fewer k-points, on the structure relaxed from parallel spins. With the full k-points, and relaxed only where that promised a gain, this state lies 21 meV per Np below parallel spins. Relaxing this order promised next to no gain, so its structure is the one to which the parallel start relaxed. The list leaves out further states, from −7.6 up.", "The electrons with a U may settle in several states, and this is the lowest that a search found in this cell."]}}